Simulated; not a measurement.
{"formula": "Zr4SnSb7", "space_group": "Pm", "property": "relaxed structure and formation energy", "method": {"name": "r²SCAN", "program": "dft", "known_error": "On compounds other than oxides and halides in our tests, it missed measured formation enthalpies by 0.06 eV per atom and volumes by 1.6% on average. Its competing phases and elements may have used any of our builds. Put on one zero, their energies agreed within 0.13 meV per atom in nine of ten, but about one magnetic run in fifty ended in another state."}, "notes": ["A learned potential took the relaxation's first steps, and DFT finished it. No distortion of lower symmetry was looked for, except any that an order of spins or orbitals brings, so the crystal may be unstable against one.", "The values with spin–orbit coupling rest on a further run, with no atom moved. All the others leave it out.", "The hull is built from a list of measured and predicted phases of these elements, in the same method. Most of those were relaxed by a learned potential and then loosely by DFT, which in a few left the potential's cell as it was.", "In our tests the cohesive energies of 22 transition metals missed by 0.4 eV per atom on average, and a compound carries its elements' errors in proportion.", "The states at the Fermi level are averaged over about 0.1 eV.", "A label such as Zr1 counts that element's sites, in the structure's order.", "The formation energy is relative to ω-Zr (lower in r²SCAN than its usual form), grey Sn and rhombohedral Sb.", "Our list of phases has no other structure of this formula, so none was compared.", "r²SCAN puts grey tin, the reference for Sn, about 0.1 eV per atom too far below white tin, the metal (against the real difference in Mehl et al., arXiv:2010.07168). So a metal's formation energy can be about 0.1 eV too high for each Sn atom, as our fit to measured intermetallics also finds, with a wide scatter. That changes its energy above the hull only where elemental Sn is a competing phase."], "values": {"formation_energy_eV_per_atom": -0.622, "energy_above_hull_meV_per_atom": 0, "cohesive_energy_eV_per_atom": 4.28, "band_gap_eV": 0.0, "states_at_fermi_level_per_eV_per_atom": 0.27, "unenhanced_sommerfeld_coefficient_mJ_per_K2_per_mol_of_atoms": 0.63, "density_g_per_cm3": 7.65, "volume_Å3_per_atom": 24.18, "magnetic_order": "none", "formation_energy_with_spin_orbit_eV_per_atom": -0.623, "band_gap_with_spin_orbit_eV": 0.0, "states_at_fermi_level_with_spin_orbit_per_eV_per_atom": 0.27, "dimensions_of_bonding": 3, "is_polar": true, "nearest_neighbours_Å": {"Sn–Sb": 2.91, "Sb–Sb": 2.94, "Zr–Sb": 2.94, "Zr–Sn": 2.97}, "neighbours": {"Zr1 and Zr2": "8 Sb at 2.98 to 3.26 Å and 1 Sn at 2.97 to 3.14 Å", "Zr3": "9 Sb at 2.99 to 3.31 Å", "Zr4": "7 Sb at 2.94 to 3.27 Å and 2 Sn at 3.03 Å", "Sn": "4 Sb (2 at 2.91 and 2 at 3.09 Å) and 4 Zr (1 at 2.97, 2 at 3.03 and 1 at 3.14 Å)", "Sb1, Sb2 and Sb5": "5 Zr at 3.05 to 3.31 Å and 2 Sb at 3.15 to 3.19 Å", "Sb3 and Sb6": "4 Sb at 2.94 to 3.16 Å and 4 Zr at 2.94 to 3.13 Å", "Sb4": "2 Sn at 2.91 Å, 4 Zr (1 at 2.99, 2 at 3.00 and 1 at 3.09 Å) and 2 Sb at 3.19 Å", "Sb7": "5 Zr (2 at 3.07, 2 at 3.08 and 1 at 3.27 Å) and 2 Sn at 3.09 Å"}, "lowest_mixture_of_other_formulas": [{"formula": "ZrSb2", "space_group": "Pnnm", "share_of_atoms": 0.5, "formation_energy_eV_per_atom": -0.637, "structure_is_from": "the Materials Project"}, {"formula": "Zr2SnSb3", "space_group": "Pmc2_1", "share_of_atoms": 0.5, "formation_energy_eV_per_atom": -0.606, "structure_is_from": "our own calculations"}], "energy_above_that_mixture_meV_per_atom": -1}, "structure": {"cell": {"a": 7.401, "b": 4.017, "c": 9.76, "beta": 90}, "sites": [["Zr", "1a", 0, 0, 0], ["Zr", "1a", 0.5003, 0, 0.1807], ["Zr", "1b", 0.0231, 0.5, 0.5035], ["Zr", "1b", 0.5246, 0.5, 0.6759], ["Sn", "1a", 0.3967, 0, 0.8869], ["Sb", "1a", 0.3326, 0, 0.4891], ["Sb", "1a", 0.8332, 0, 0.6922], ["Sb", "1a", 0.8952, 0, 0.2949], ["Sb", "1b", 0.139, 0.5, 0.7969], ["Sb", "1b", 0.1911, 0.5, 0.1892], ["Sb", "1b", 0.6317, 0.5, 0.3854], ["Sb", "1b", 0.6846, 0.5, 0.9878]], "relaxed_in": "r²SCAN", "before_relaxation": {"source": "a guess, made by putting other elements into another crystal's structure, and relaxing or resizing it with learned potentials", "space_group": "Pm", "cell": {"a": 7.409, "b": 4.024, "c": 9.762, "beta": 90.22}, "sites": [["Zr", "1a", 0, 0, 0], ["Zr", "1a", 0.5002, 0, 0.1809], ["Zr", "1b", 0.022, 0.5, 0.5048], ["Zr", "1b", 0.5233, 0.5, 0.6739], ["Sn", "1a", 0.3994, 0, 0.8864], ["Sb", "1a", 0.3311, 0, 0.4878], ["Sb", "1a", 0.8321, 0, 0.6938], ["Sb", "1a", 0.8957, 0, 0.2946], ["Sb", "1b", 0.1413, 0.5, 0.7962], ["Sb", "1b", 0.1908, 0.5, 0.1887], ["Sb", "1b", 0.6327, 0.5, 0.3847], ["Sb", "1b", 0.6863, 0.5, 0.989]]}}, "notes_on_the_results": {"notes": ["The relaxed crystal is itself among the listed phases, one built by analogy with a form of Zr₄GeSb₇.", "No lower state came from starting with parallel spins."]}, "run_times": {"relaxation_and_ground_state": ["The learned potential PET-MAD, first guess at the structure, which DFT may not use (12 atoms): 14 s on 4 vCPUs (Intel Xeon).", "r²SCAN single point, 2 runs (12 atoms): 18 s (120 k-points, light settings) and 26 s (36 k-points, spin-polarised) on 4 vCPUs (AMD EPYC).", "r²SCAN single point, 3 runs (12 atoms): from 15 s (120 k-points, spin-polarised, light settings) to 22 s (288 k-points) on 16 vCPUs (AMD EPYC), summing to 52 s.", "r²SCAN relaxation (12 atoms, 140 k-points, 4 steps): 21 s on 16 vCPUs (AMD EPYC).", "r²SCAN single point with band energies (12 atoms, 144 k-points, bands at 226 k-points): 32 s on 16 vCPUs (AMD EPYC).", "r²SCAN single point with density of states (12 atoms, 72 k-points, 576-point k-mesh for the density of states): 20 s on 16 vCPUs (AMD EPYC).", "r²SCAN+SOC single point with density of states (12 atoms, 72 k-points, 576-point k-mesh for the density of states): 46 s on 16 vCPUs (AMD EPYC).", "Together these used 49 vCPU-minutes."]}}